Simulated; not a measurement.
{"formula": "Mg2VN3", "space_group": "Cmc2_1", "property": "point defect", "of": {"defect": "C on N's site", "site": ["N", "4a", 0, 0.3641, 0.1296]}, "method": {"name": "r²SCAN supercell at one k-point, searched from several starting structures in PBEsol, relaxed in VASP, given its energies by single points in our DFT code, corrected for its size, and set against HSE06's band edges", "program": "VASP 6.6.1 for the supercells' structures, with our DFT code for their energies, our DFT code for the band edges and the permittivity, and pydefect 0.10.1 for the correction", "known_error": "Twenty-four acceptors' levels were 0.26 eV from measured ones on average, and mostly too deep; formation energies were 0.5 eV off for Schottky and Frenkel pairs, nearly all in halides, and a like calculation of neutral oxygen vacancies was 0.8 eV off. All those tests but the oxygen vacancies' had VASP's energies for the supercells, and not our DFT code's. The cells weren't relaxed again in our DFT code, which would usually change the energies only slightly. A capture's relaxation and emission peak are more sensitive to that."}, "notes": ["N₂ is taken as no richer than at 1000 K and 1 bar, and all else is at 0 K.", "The remaining notes are on the crystal's structure and ground state.", "The gap in r²SCAN is typically 20 to 30% too narrow, by our tests."], "caution": "Some of these results are doubtful; see the notes after them.", "values": {"host_band_gap_eV": 3.06, "stable_charges": null, "transition_levels": [{"charges": "+3/+1", "above_valence_band_eV": null, "below_conduction_band_eV": null}, {"charges": "+1/0", "above_valence_band_eV": null, "below_conduction_band_eV": null}, {"charges": "0/-1", "above_valence_band_eV": 1.35, "below_conduction_band_eV": 1.7}], "formation_energy_with_fermi_level_at_valence_band_top_eV": {"+3": null, "+2": null, "+1": null, "0": 2.38, "-1": 3.74}, "formation_energy_with_fermi_level_in_mid_gap_eV": 2.21, "growth_for_these_energies": {"favours_the_defect": "most", "chemical_potentials_from_elements_at_0_K_eV": {"C": 0.0, "N": -1.61}, "in_equilibrium_with": ["elemental C", "solid Mg₃N₂ from the Materials Project", "solid V₆C₅ from the Materials Project"]}, "unpaired_electrons": {"+3": null, "+1": 0, "0": 1, "-1": 0}, "capture_of_a_carrier": {"charge_before": 0, "captures": "electron", "zero_phonon_line_eV": 1.7, "relaxation_energy_eV": null, "mean_phonon_energy_meV": null, "huang_rhys_factor": null, "classical_barrier_to_nonradiative_capture_eV": null, "emission_peak_if_radiative_eV": null, "emission_width_at_300_K_eV": null}}, "structure": {"cell": {"a": 9.849, "b": 5.788, "c": 5.05}, "sites": [["Mg", "8b", 0.1648, 0.1661, 0], ["V", "4a", 0, 0.3361, 0.4943], ["N", "4a", 0, 0.3641, 0.1296], ["N", "8b", 0.1484, 0.1839, 0.5824]], "relaxed_in": "r²SCAN", "starting_structure": "a calculated one from the Materials Project"}, "ground_state": {"method": "r²SCAN", "program": "our DFT code", "energy_above_hull_meV_per_atom": 0, "magnetic_order": "none"}, "notes_on_the_results": {"notes": ["Charges from +3 to −1 were calculated, in a supercell of 72 atoms whose images lie 9.8 Å apart. There, at one mean-value k-point, away from Γ, VASP relaxed 17 defect structures with PBEsol, and then, with r²SCAN, the best at each charge that the defect held. A relaxation stops, often at its first step in the second functional, once it is predicted to gain under 4 meV more in the first or 8 meV in the second, and that gain is counted. One that runs out of steps may have up to 50 meV left. The size correction (after Kumagai and Oba) uses a static permittivity of 10.4 to 14.4 by axis. Of two sites it is on the one that is lowest at a charge of −1, by 0.33 eV in PBEsol. Its other charges were started only there, and on another site its levels may differ.", "Aligned by the mean electrostatic potential, HSE06's valence-band top lies 0.51 eV below r²SCAN's, and its conduction-band bottom 0.38 eV above r²SCAN's, whose gap is 2.17 eV with the supercell's settings. Unless it is said below, a deep level stays put while those edges move, so its depth changes by that edge's shift.", "The formation energies and levels are from single points in our DFT code with r²SCAN, at the same k-point, on the structures that VASP relaxed: the perfect cell's and the defect's at charges of +3, +2, +1, 0 and −1, and also as the trapped hole distorts it. The elements' energies are our DFT code's too, as the chemical potentials are. The structures, the spins, the orbitals that decide which states count and the relaxation that follows a capture are VASP's. So are r²SCAN's own gap and band edges above.", "At a charge of −1, it has 2 V at 1.86 Å and 2 Mg at 2.13 Å, where N had 2 V at 1.86 Å and 2 Mg at 2.09 Å. At a charge of 0, with one unpaired electron and 34% of the atoms' spin on one C, it has 2 V at 1.90 Å and 2 Mg at 2.19 Å, where N had 2 V at 1.86 Å and 2 Mg at 2.09 Å. At a charge of +3, it has 1 N at 1.29 Å and 1 V at 2.03 Å, where N had 2 V at 1.86 Å and 2 Mg at 2.09 Å (of which 2 Mg are now 2.35 to 2.96 Å away and 1 V is now 2.22 Å away), and lies 0.9 Å off the site, and one N atom has moved 0.9 Å towards the defect's site.", "At a charge of +1 it or the atoms near it can rearrange, but the best such structure that was found misses being stable by 0.36 eV where it comes nearest: it has 1 N at 1.50 Å, 2 V at 1.87 to 2.06 Å and 1 Mg at 2.17 Å, where N had 2 V at 1.86 Å and 2 Mg at 2.09 Å (of which 1 Mg is now 2.37 Å away), and lies 0.5 Å off the site, and one N atom has moved 1.0 Å towards the defect's site.", "At a charge of 0 the defect can capture an electron from the conduction-band bottom, which frees 1.70 eV. The energy that the atoms then give to phonons is too sensitive to the small forces that were left on the initial structure, so it isn't given, and nor is what follows from it. Any error in HSE06's gap passes into these energies.", "The closed shell at a charge of +1 came out unstable beside a stable open one, from whose structure it wasn't started. So a lower form or spin of it may have been missed, and its energy and levels aren't settled.", "These numbers aren't settled, and are only for information. With the Fermi level at the valence-band top, the formation energy came out at 2.01 eV at a charge of +1.", "The size correction reaches 1.6 eV, so the energy at a charge of +3 is less sure. Only the nearest neighbours are listed, so longer bonds may be left out. HSE06 often makes so wide a gap too narrow, by a few tenths of an eV or, in the widest, by over 2 eV, so levels may lie further from one edge or both than is given, and one just inside the true gap may be missed. The edges' error also passes into the formation energies of charged states, and of those with a shallow or localised carrier.", "With two or more holes, this defect may have a lower structure than the search found, since the atoms around it can then bond or move in more ways than were tried. So the values that this is likeliest to change aren't given, and the others are for the structures that were found."]}, "run_times": {"this_property": ["Our DFT code, r²SCAN single point, 8 runs: from 5 s (12 atoms, 72 k-points) to 50 s (72 atoms, 1 k-point, spin-polarised, charged cell) on 4 vCPUs (Intel Xeon), summing to 3.4 min.", "Our DFT code, HSE06 single point with band energies (12 atoms, 64 k-points, bands at 4 k-points): 47 s on 16 vCPUs (Intel Xeon).", "Our DFT code, r²SCAN single point with band energies (12 atoms, 126 k-points, bands at 4 k-points): 15 s on 4 vCPUs (Intel Xeon).", "Our DFT code, r²SCAN DFPT Γ-point phonons, permittivity and Born charges with their ground state (12 atoms, 96 k-points, further k-points of its own for the field's response): 87 s on 4 vCPUs (Intel Xeon Platinum 8175M).", "pydefect, finite-size charge corrections, 27 runs: 2 to 3 s each on 4 vCPUs (AMD EPYC), summing to 61 s.", "Our DFT code, r²SCAN single point with band energies (12 atoms, 126 k-points, bands at 16 k-points): 13 s on 4 vCPUs (Intel Xeon).", "Its runs, timed or not, include those on the perfect crystal, and any on an element, but not those behind its hull of competing phases."]}}